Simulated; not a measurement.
{"formula": "NiSn(BO3)2", "space_group": "R-3", "property": "infrared spectrum", "method": {"name": "r²SCAN+U (U = 2.4 eV on Ni), from the harmonic vibrations at Γ and the Born charges, with those charges from Berry phases, and with the electronic permittivity in HSE06", "program": "dft", "known_error": "In our tests of r²SCAN on 200 measured infrared and Raman lines of 41 crystals, half of the frequencies were within 1.6% and nine in ten within 7%, soft ones worst, but no intensity was compared with a measurement; none of those tests was on a magnet."}, "notes": ["In our tests HSE06's electronic permittivity was 5% below the measured one in MnO, and 7 to 25% below PBEsol+U's in four oxides.", "By symmetry, the optical modes are 4Ag + 4Eg, seen in Raman spectra alone; and 5Au + 5Eu, seen in infrared spectra alone.", "Only a few kinds of bond are examined in naming a mode's motion, so it may also stretch others.", "The lines are at their harmonic, transverse frequencies. Stability away from Γ wasn't calculated. Intensities are areas, averaged over directions and for a mole of the formula as it's written. A relative one has the largest as 100, and is null where symmetry forbids the line. Brackets give the direction of the field that is absorbed. Only the main shares of the kinetic energy are given.", "The values leave out spin–orbit coupling.", "The remaining notes are on the crystal's structure and ground state.", "In our tests on oxides of divalent Mn or Ni, the gap in r²SCAN with a U was mostly too narrow, by up to 1.8 eV.", "r²SCAN+U can choose the wrong magnetic order, or give one to a crystal that really has none."], "caution": "The crystal's structure or ground state is in some doubt; see the notes after the results.", "values": {"infrared_active_lines": 10, "strongest_line_cm-1": 1245, "its_intensity_km_per_mol": 5350, "total_intensity_km_per_mol": 8045, "highest_polar_longitudinal_frequency_cm-1": 1406, "lines": [{"frequency_cm-1": 205, "symmetry": "Eu (⊥ c)", "relative_intensity": 2, "raman_active": false, "kinetic_energy": "Sn 35%, Ni 34%, O 30%"}, {"frequency_cm-1": 228, "symmetry": "Au (∥ c)", "relative_intensity": 6, "raman_active": false, "kinetic_energy": "O 49%, Ni 45%"}, {"frequency_cm-1": 252, "symmetry": "Eu (⊥ c)", "relative_intensity": 5, "raman_active": false, "kinetic_energy": "O 55%, Ni 39%"}, {"frequency_cm-1": 265, "symmetry": "Eg", "relative_intensity": null, "raman_active": true, "kinetic_energy": "O 87%", "motion": "shifts BO₃ groups"}, {"frequency_cm-1": 267, "symmetry": "Au (∥ c)", "relative_intensity": 0, "raman_active": false, "kinetic_energy": "Sn 46%, Ni 34%, O 20%"}, {"frequency_cm-1": 345, "symmetry": "Ag", "relative_intensity": null, "raman_active": true, "kinetic_energy": "O 85%, B 15%", "motion": "shifts BO₃ groups"}, {"frequency_cm-1": 383, "symmetry": "Eu (⊥ c)", "relative_intensity": 17, "raman_active": false, "kinetic_energy": "O 65%, Sn 18%"}, {"frequency_cm-1": 400, "symmetry": "Eg", "relative_intensity": null, "raman_active": true, "kinetic_energy": "O 95%", "motion": "turns BO₃ groups"}, {"frequency_cm-1": 442, "symmetry": "Au (∥ c)", "relative_intensity": 3, "raman_active": false, "kinetic_energy": "O 71%, B 16%", "motion": "turns BO₃ groups"}, {"frequency_cm-1": 490, "symmetry": "Ag", "relative_intensity": null, "raman_active": true, "kinetic_energy": "O 75%, B 25%", "motion": "turns BO₃ groups"}, {"frequency_cm-1": 658, "symmetry": "Eg", "relative_intensity": null, "raman_active": true, "kinetic_energy": "O 93%", "motion": "bends BO₃ groups"}, {"frequency_cm-1": 682, "symmetry": "Eu (⊥ c)", "relative_intensity": 5, "raman_active": false, "kinetic_energy": "O 91%", "motion": "bends BO₃ groups"}, {"frequency_cm-1": 711, "symmetry": "Au (∥ c)", "relative_intensity": 11, "raman_active": false, "kinetic_energy": "B 72%, O 28%", "motion": "bends BO₃ groups"}, {"frequency_cm-1": 740, "symmetry": "Ag", "relative_intensity": null, "raman_active": true, "kinetic_energy": "B 60%, O 40%", "motion": "bends BO₃ groups"}, {"frequency_cm-1": 940, "symmetry": "Ag", "relative_intensity": null, "raman_active": true, "kinetic_energy": "O 100%", "motion": "stretches B–O symmetrically"}, {"frequency_cm-1": 953, "symmetry": "Au (∥ c)", "relative_intensity": 0, "raman_active": false, "kinetic_energy": "O 100%", "motion": "stretches B–O symmetrically"}, {"frequency_cm-1": 1245, "symmetry": "Eu (⊥ c)", "relative_intensity": 100, "raman_active": false, "kinetic_energy": "B 73%, O 26%", "motion": "stretches B–O antisymmetrically"}, {"frequency_cm-1": 1248, "symmetry": "Eg", "relative_intensity": null, "raman_active": true, "kinetic_energy": "B 76%, O 24%", "motion": "stretches B–O antisymmetrically"}]}, "structure": {"cell": {"a": 4.707, "c": 14.809}, "sites": [["Ni", "3a", 0, 0, 0], ["Sn", "3b", 0, 0, 0.5], ["B", "6c", 0, 0, 0.2495], ["O", "18f", -0.0016, 0.2915, 0.7509]], "relaxed_in": "r²SCAN+U (U = 2.4 eV on Ni)", "starting_structure": "a calculated one from the Open Quantum Materials Database"}, "ground_state": {"method": "r²SCAN+U", "program": "dft", "energy_above_hull_meV_per_atom": 0, "magnetic_order": "ferromagnetic", "kind_of_order_is_decided_in_this_method": false}, "notes_on_the_results": {"notes": ["The Born charges, as means over directions and each element's atoms, are 2.26 for Ni, 4.26 for Sn, 2.25 for B and −1.84 for O. A line's dipole needn't follow from the mean Born charges, since their principal values run from 0.89 to 2.93 for B and from −2.57 to −1.12 for O.", "The remaining notes are on the crystal's structure and ground state.", "The magnetic order is undecided, since the lowest states are too close to rank with confidence.", "The gap depends on the order: in r²SCAN+U and on the same k-points, another state, with opposed spins and no net moment, has a gap that is 0.15 eV wider."]}, "run_times": {"this_property": ["r²SCAN+U finite-difference Γ-point phonons with their ground state (10 atoms, 100 k-points, spin-polarised): 43 s on 16 vCPUs (AMD EPYC).", "r²SCAN+U single point with Berry-phase polarisation, 11 runs (10 atoms, 5×5×5 k-mesh, spin-polarised): 9 to 26 s each on 4 vCPUs (AMD EPYC), summing to 4.0 min.", "HSE06 single point (10 atoms, 25 k-points, spin-polarised): 10 s on 16 vCPUs (AMD EPYC).", "HSE06 DFPT permittivity and Born charges with their ground state (10 atoms, 25 k-points, further k-points of its own for the field's response, spin-polarised): 49 s on 16 vCPUs (AMD EPYC).", "Together these used 43 vCPU-minutes."]}}